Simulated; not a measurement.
{"formula": "CaBi2", "space_group": "Cmcm", "property": "Seebeck coefficient against doping and temperature", "of": {"carriers": "holes"}, "method": {"name": "Boltzmann equation at a constant relaxation time, on r²SCAN's bands with spin–orbit coupling and without rVV10", "program": "The DFT code and BoltzTraP2 26.3.1", "known_error": "In our tests on six undoped semimetals at 300 K, it had the wrong sign in four, and missed the measured coefficients by 9 to 177 μV/K. In later tests with the DFT code on ScAs and WSi₂, whose bands overlap by over 1 eV, it had the right signs, and missed their small coefficients by up to 7 μV/K. Our only test on a doped crystal whose bands overlap by over 0.1 eV in r²SCAN was Cu₃SbSe₄, which is really a semiconductor, and there it missed measured coefficients by up to 340 μV/K. Our checks add no k-points between the lines that a note describes, so a value can occasionally be off by several times what they show, above all where many bands cross near an edge, as in a supercell."}, "notes": ["Each mass is that of one parabolic band with as many holes and the same conductivity or Seebeck coefficient. Those are of the holes alone, and count the undoped crystal's own among them.", "The values without an axis are for grains of all orientations side by side.", "While one sign of carrier conducts, the coefficient depends on how the relaxation time changes with energy, and not on its length. The second set of values has scattering in proportion to the density of states, which in doped crystals missed measurements by more, nearly always falling short, and sometimes had the wrong sign. Among undoped semimetals it had the measured sign in CoSi, NbP, NbAs, TaAs and ScAs, but on r²SCAN's bands not in Fe₂VAl.", "Doping only moves the Fermi level in the static crystal's bands, which is crude at 10²¹ per cm³. Phonon drag and polarons are left out, and whether the crystal can be so doped or so heated isn't calculated."], "caution": "Some of these results are doubtful; see the notes after them.", "values": {"net_doping_per_cm3": [1e+18, 1e+19, 1e+20, 1e+21], "seebeck_coefficient_microvolt_per_K": {"300 K": [-20, -20, -21, -19], "600 K": [-32, -32, -32, -27], "900 K": [-35, -35, -36, -30]}, "seebeck_coefficient_with_scattering_by_density_of_states_microvolt_per_K": {"300 K": [0, 0, 1, 1], "600 K": [-10, -10, -9, -7], "900 K": [-17, -17, -16, -17]}, "seebeck_coefficient_by_axis_microvolt_per_K": {"a": {"300 K": [-19, -19, -20, -20], "600 K": [-32, -32, -32, -31], "900 K": [-38, -38, -39, -39]}, "b": {"300 K": [13, 13, 11, -12], "600 K": [16, 16, 14, -6], "900 K": [18, 18, 17, 6]}, "c": {"300 K": [-29, -29, -29, -20], "600 K": [-41, -41, -42, -26], "900 K": [-42, -42, -42, -27]}}, "conductivity_over_relaxation_time_1e18_per_ohm_m_s": {"300 K": [220, 220, 210, 160], "600 K": [210, 210, 210, 170], "900 K": [210, 210, 210, 180]}, "conductivity_over_relaxation_time_by_axis_1e18_per_ohm_m_s": {"a": {"300 K": [320, 320, 320, 240], "600 K": [320, 320, 310, 250], "900 K": [310, 310, 310, 260]}, "b": {"300 K": [58, 58, 59, 57], "600 K": [54, 54, 55, 54], "900 K": [51, 51, 52, 53]}, "c": {"300 K": [270, 270, 260, 180], "600 K": [270, 270, 260, 200], "900 K": [270, 270, 260, 220]}}, "undoped_seebeck_coefficient_microvolt_per_K": {"300 K": -20, "600 K": -32, "900 K": -35}, "undoped_seebeck_coefficient_with_scattering_by_density_of_states_microvolt_per_K": {"300 K": 0, "600 K": -10, "900 K": -17}, "undoped_seebeck_coefficient_by_axis_microvolt_per_K": {"a": {"300 K": -19, "600 K": -32, "900 K": -38}, "b": {"300 K": 13, "600 K": 16, "900 K": 18}, "c": {"300 K": -29, "600 K": -41, "900 K": -42}}, "undoped_conductivity_over_relaxation_time_1e18_per_ohm_m_s": {"300 K": 220, "600 K": 210, "900 K": 210}, "undoped_conductivity_over_relaxation_time_by_axis_1e18_per_ohm_m_s": {"a": {"300 K": 320, "600 K": 320, "900 K": 310}, "b": {"300 K": 58, "600 K": 54, "900 K": 51}, "c": {"300 K": 270, "600 K": 270, "900 K": 270}}, "undoped_carriers_of_each_sign_per_cm3": {"300 K": 1.1e+21, "600 K": 1.1e+21, "900 K": 1.2e+21}, "fermi_level_below_the_valence_band_top_eV": {"300 K": [0.52, 0.52, 0.53, 0.63], "600 K": [0.53, 0.53, 0.54, 0.63], "900 K": [0.53, 0.53, 0.54, 0.64]}, "conductivity_mass_in_electron_masses": {"300 K": [0.67, 0.67, 0.68, 0.75], "600 K": [0.68, 0.68, 0.69, 0.73], "900 K": [0.68, 0.68, 0.69, 0.71]}, "seebeck_mass_in_electron_masses": {"300 K": [0.65, 0.65, 0.65, 0.77], "600 K": [0.75, 0.75, 0.76, 1.0], "900 K": [0.87, 0.87, 0.88, 1.1]}, "overlap_of_these_bands_eV": 1.08}, "structure": {"cell": {"a": 4.734, "b": 17.195, "c": 4.503}, "sites": [["Ca", "4c", 0, 0.1003, 0.25], ["Bi", "4c", 0, 0.4359, 0.25], ["Bi", "4c", 0, 0.7418, 0.25]], "relaxed_in": "r²SCAN+rVV10", "starting_structure": "a measured one from the Crystallography Open Database"}, "ground_state": {"method": "r²SCAN+rVV10", "program": "dft", "energy_above_hull_meV_per_atom": 0, "magnetic_order": "none"}, "notes_on_the_results": {"notes": ["The undoped crystal's own electrons and holes change the coefficient by 10 μV/K or more up to 10²¹ per cm³ at 300 K, up to 10²¹ at 600 K and up to 10²¹ at 900 K, and the second set's often at heavier doping and lower temperature too. Those values, of which some even have their sign reversed, hang on the overlap, and on giving electrons and holes the same relaxation time. r²SCAN can close a real gap.", "The bands have an overlap of 1.08 eV, against an overlap of 1.24 eV without spin–orbit coupling. A narrow gap or an overlap can change much with the method, and these results with it.", "Within 0.3 eV of their top, the valence bands have maxima at a point near k = (0, 0, 0.06) (2 valleys) and at a point near k = (0, 0.76, 0) (2 valleys, 0.15 eV lower). Here k is in the reciprocal axes of the conventional cell. Valleys with a barrier of under 15 meV between them count as one. Where two bands cross, the interpolation can make the crossing look like a valley.", "The sums count the calculated bands' states within 1.2 eV of the band edges, with BoltzTraP2's limit on the Fermi function's argument (fd._FD_XMAX) set to 60. For the second set, our script finds the mean squared velocity at each energy in bins of 0.005 meV, on up to eight randomly shifted k-meshes.", "BoltzTraP2 interpolated the bands from 1,742 k-points that symmetry leaves distinct, and misses further points in and around the overlap by about 10 meV. The crystal's lattice planes lie up to 8.6 Å apart, so each k-point near a band edge was put on a line of 16 across the zone, at right angles to those planes. As a check, the sums were repeated with lines of half as many, and with a Fourier series that is smoother from one line to the next, and on a coarser mesh of the interpolated bands, each time with other random shifts. That changes the given tables of Seebeck coefficients and conductivities by 1% or less, with a coefficient's size taken as at least 86 μV/K and at most 500.", "If the real crystal has a gap, even HSE06 may leave it too narrow or closed, since the structure was relaxed without one, which can move the bonds that set it.", "The undoped values hang on the overlap, and the coefficient above all on the assumption that electrons and holes have the same relaxation time.", "No doping that was calculated gives the coefficient the carriers' own sign, so they have no power factor.", "The remaining notes are on the crystal's structure and ground state.", "An estimate puts this formula's other structure higher. It rests on a stored DFT result in the DFT code's r²SCAN, shifted by a fit to the scale of the DFT code's r²SCAN+rVV10. Only the shift depends on a structure that a learned potential relaxed."]}, "run_times": {"this_property": ["r²SCAN single point, 2 runs (6 atoms): 6 s (48 k-points) and 27 s (512 k-points) on 4 vCPUs (AMD EPYC).", "r²SCAN single point with band energies (6 atoms, 280 k-points, bands at 220 k-points): 9 s on 16 vCPUs (AMD EPYC).", "r²SCAN+SOC single point with band energies, 4 runs (6 atoms, 270 k-points): from 16 s (bands at 48 k-points) to 57 s (bands at 257 k-points) on 16 vCPUs (AMD EPYC), summing to 2.7 min.", "r²SCAN+SOC single point with band energies, 4 runs (6 atoms, 270 k-points): from 3.3 min (bands at 243 k-points) to 4.1 min (bands at 244 k-points) on 4 vCPUs (Intel Xeon), summing to 15 min.", "BoltzTraP2, band interpolation and Boltzmann transport, 4 runs (6 atoms, 8 bands): from 44 s to 1.7 min (both of those: 1,742 irreducible k-points) on 4 vCPUs (AMD EPYC), summing to 5.4 min.", "BoltzTraP2, band interpolation and search for valleys (6 atoms, 8 bands, 774 irreducible k-points): 25 s on 4 vCPUs (AMD EPYC).", "Together these used 2.2 vCPU-hours."]}}